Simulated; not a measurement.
{"formula": "Cd2ZnSe3", "space_group": "Imm2", "property": "orbital make-up of the electronic states", "method": {"name": "r²SCAN+rVV10, with Löwdin's projections of the states", "program": "our DFT code", "known_error": "In our tests on 61 crystals, our DFT code and VASP agreed within 0.05 eV on a centre and 1 point on a share nine times in ten, but another choice of orbitals often changes a share by 10 to 60% of itself, and typically moves a centre by 0.1 eV, or by 0.3 for an early metal's d and 0.7 for a metal's p."}, "notes": ["Our DFT code projects the states on free atoms' orbitals, made orthogonal by Löwdin's method, and our own script averages over energy, so counts and shares are approximate.", "A shell's centre is the mean energy of the middle 80% of its filled states, over all its element's atoms, and its marks are the means around their 10% and 90% points. Its count includes its share of the bonds, so a formally empty shell has one too.", "In our tests against measurement (in arXiv:1505.05245 and arXiv:2007.11150), r²SCAN put the d states of Zn and Cd 1.6 to 3.2 eV too high.", "Energies are from the valence-band top, and states are counted down to −17 eV. A shell may have gaps between its marks, so its centre is a mean and needn't be a level. Weight in a distant band can pull a mark far out, and the centre too.", "The shares of the highest filled and the lowest empty state are means over any states that are degenerate with them. Those within 0.3 eV can differ, since a flatter band nearby can outweigh that state.", "These states are calculated without spin–orbit coupling, which would split Se 4p.", "The remaining notes are on the crystal's structure and ground state.", "The gap in r²SCAN+rVV10 is typically 20 to 30% too narrow, by our tests."], "caution": "Some of these results are doubtful; see the notes after them.", "structure": {"cell": {"a": 4.179, "b": 12.61, "c": 5.976}, "sites": [["Cd", "4d", 0, 0.3367, 0], ["Zn", "2a", 0, 0, 0.0014], ["Se", "2b", 0, 0.5, 0.7237], ["Se", "4d", 0, 0.1586, 0.7676]], "relaxed_in": "r²SCAN+rVV10", "starting_structure": "a calculated one from the Alexandria database"}, "values": {"filled_shells": {"Cd 4d": {"electrons_per_atom": 10.0, "centre_eV": -7.95, "lower_mark_eV": -8.1, "upper_mark_eV": -7.6}, "Zn 3d": {"electrons_per_atom": 10.0, "centre_eV": -6.33, "lower_mark_eV": -6.5, "upper_mark_eV": -6.0}, "Se 4p": {"electrons_per_atom": 5.2, "centre_eV": -2.21, "lower_mark_eV": -4.9, "upper_mark_eV": -0.7}}, "shares_within_0.3_eV_of_the_valence_band_top_percent": {"Se 4p": 91, "Cd 4d": 4, "Zn 3d": 2, "the rest": 2}, "shares_within_0.3_eV_of_the_conduction_band_bottom_percent": {"Se 4p": 10, "the rest": 89}, "shares_of_the_highest_filled_state_percent": {"Se 4p": 92, "Cd 4d": 4, "Zn 3d": 2, "the rest": 1}, "shares_of_the_lowest_empty_state_percent": {"the rest": 100}}, "ground_state": {"method": "r²SCAN+rVV10", "program": "our DFT code", "energy_above_hull_meV_per_atom": 8, "magnetic_order": "none"}, "notes_on_the_results": {"notes": ["The rest of the states lies in shells that aren't named, such as most elements' outer s, or in no orbital, as between the atoms. At the conduction-band bottom it is so large that the named shells are a poor description. Most metals' empty p shells aren't projected on, so their neighbours' counts and shares take in part of that weight."]}, "run_times": {"this_property": ["Our DFT code, r²SCAN+rVV10 single point with density of states (6 atoms, 7×7×7 k-mesh, 14×14×14 k-mesh for the density of states): 29 s on 16 vCPUs (AMD EPYC)."]}}